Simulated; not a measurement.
{"formula": "Sc2C", "space_group": "R-3m", "property": "relaxed structure and formation energy", "method": {"name": "r²SCAN", "program": "dft", "known_error": "On alloys and other crystals with few anions or none in our tests, it missed measured formation enthalpies by 0.05 eV per atom and volumes by 1.5% on average. Its competing phases and elements may have used one too. Put on one zero, their energies agreed within 0.13 meV per atom in nine of ten, but about one magnetic run in fifty ended in another state."}, "notes": ["A learned potential took the relaxation's first steps, and DFT finished it. No distortion of lower symmetry was looked for, except any that an order of spins or orbitals brings, so the crystal may be unstable against one.", "The hull is built from a list of measured and predicted phases of these elements, in the same method. Most of those were relaxed by a learned potential and then loosely by DFT, which in a few left the potential's cell as it was.", "In our tests the cohesive energies of 22 transition metals missed by 0.4 eV per atom on average, and a compound carries its elements' errors in proportion.", "The states at the Fermi level are averaged over about 0.1 eV."], "caution": "Some of these results are doubtful; see the notes after them.", "values": {"formation_energy_eV_per_atom": -0.579, "energy_above_hull_meV_per_atom": 0, "cohesive_energy_eV_per_atom": 5.8, "band_gap_eV": 0.0, "states_at_fermi_level_per_eV_per_atom": 0.54, "unenhanced_sommerfeld_coefficient_mJ_per_K2_per_mol_of_atoms": 1.28, "density_g_per_cm3": 3.18, "volume_Å3_per_atom": 17.74, "magnetic_order": "ferromagnetic", "kind_of_order_is_decided_in_this_method": false, "net_moment_μB_per_formula_unit": 0.17, "dimensions_of_bonding": 3, "is_polar": false, "nearest_neighbours_Å": {"Sc–C": 2.28}, "neighbours": {"Sc": "3 C at 2.28 Å and 12 Sc (3 at 3.12, 6 at 3.33 and 3 at 3.63 Å)", "C": "6 Sc at 2.28 Å [CSc₆ octahedron, angles 86 to 94°]"}, "lowest_mixture_of_other_formulas": [{"formula": "Sc4C3", "space_group": "I-43d", "share_of_atoms": 0.778, "formation_energy_eV_per_atom": -0.641, "structure_is_from": "the Materials Project"}, {"formula": "Sc", "share_of_atoms": 0.222}], "energy_above_that_mixture_meV_per_atom": -80}, "structure": {"cell": {"a": 3.333, "c": 16.594}, "sites": [["Sc", "6c", 0, 0, 0.2593], ["C", "3a", 0, 0, 0]], "relaxed_in": "r²SCAN", "before_relaxation": {"source": "a calculated one from the Open Quantum Materials Database", "space_group": "R-3m", "cell": {"a": 3.331, "c": 16.594}, "sites": [["Sc", "6c", 0, 0, 0.259], ["C", "3a", 0, 0, 0]]}}, "notes_on_the_results": {"notes": ["The formation energy is relative to hcp Sc (ferromagnetic in r²SCAN, unlike the real metal; the moments lower it by about 40 meV per atom) and graphite.", "Learned potentials relaxed some other structures of this formula and put them higher, and DFT didn't calculate them, so one may still be lower. The nearest is in space group P-3m1, and is estimated to lie about 40 meV per atom higher.", "The relaxed crystal is itself among the listed phases, one built by analogy with a form of Lu₂C.", "The magnetic order is undecided, since the lowest states are too close to rank with confidence. DFT often gives a metal weak moments that the real one lacks, so this one's may not be real."]}, "run_times": {"relaxation_and_ground_state": ["The learned potential PET-MAD, first guess at the structure, which DFT may not use (3 atoms): 13 s on 4 vCPUs (Intel Xeon).", "r²SCAN single point, 9 runs: from 4 s (3 atoms, 864 k-points, light settings) to 11 s (6 atoms, 432 k-points, spin-polarised, light settings) on 4 vCPUs (AMD EPYC), summing to 67 s.", "r²SCAN relaxation, 2 runs (3 atoms, 864 k-points, 5 steps): 6 s and 14 s (spin-polarised) on 4 vCPUs (AMD EPYC).", "r²SCAN relaxation, 2 runs (3 atoms, 4,000 k-points): 9 s (5 steps) and 13 s (spin-polarised, 4 steps) on 16 vCPUs (AMD EPYC).", "r²SCAN single point with band energies (3 atoms, 4,000 k-points, bands at 396 k-points, spin-polarised): 8 s on 16 vCPUs (AMD EPYC).", "Together these used 15 vCPU-minutes."]}}